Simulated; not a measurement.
{"material": "amorphous Lu₀.₉Si₀.₁O₁.₅₅ on 4H-SiC", "family": "amorphous insulators on GaN and silicon carbide", "design": {"channel": "4H-SiC", "host": "Lu", "guest": "Si", "share": 0.1, "nitrogen": 0}, "what": "one periodic stack of amorphous Lu₀.₉Si₀.₁O₁.₅₅ and 4H-SiC(0001), with two interfaces", "formula": "Lu34C120H24O71Si124", "method": "Quenched from the melt with the learned potential PET-MAD, and partly relaxed in r²SCAN with the channel's inner planes held. The barriers use this stack's line-up, HSE06 edges for the channel, and dielectric-dependent PBE0 edges for the vibrating glass. The channel is two mirrored halves, whose backs are capped with hydrogen and face each other across a gap.", "check_against_measurements": {"summary": "Barriers for holes were compared with 18 photoemission values from three groups, mostly of simple oxides on GaN. A change of insulator within one group's values was 0.63 eV off, against 1.03 eV for predicting no change, but among the metal oxides alone it was hardly better than predicting no change. Barriers for electrons failed the same check (1.6 eV off, no better than no change), and oxynitrides, the interface's own dipole and the other properties are unchecked.", "properties": {"barrier for holes": {"bar": "missed, with an error in a change of 0.63 eV, where 0.5 was allowed and predicting no change gives 1.03", "least_change_taken_as_resolved": "0.65 eV"}}, "failed": {"barrier for electrons": "an error in a change of 1.63 eV, against a bar of 0.50 and 1.60 for predicting no change"}}, "known_limit": "Against 12 measured cases on GaN and SiC, ten of this method's conduction edges were within about 0.8 eV, as often high as low. MgO's was about 3 eV too low, and that of an oxide of Al and Ti 1.5 eV too high. So a change in the barrier for electrons between insulators was no better than predicting none.", "caveats": ["By our own rule, a cell is partly crystallised if its cations' strongest Bragg peak is over half a perfect crystal's. Glassy ones have 0.15 to 0.4 of it, and some lie between.", "The hybrid's gaps of these glasses can miss those of real films by about 2 eV either way. Silica's is 9.9 eV against a measured 8.9 (Afanas'ev and Stesmans, 2000), and MgO's barriers on GaN are 2.3 eV for holes and 0.1 for electrons, against a measured 1.2 and 2.8 (Supardan and colleagues, 2019)."], "quench_ps": 13.8, "partly_crystallised": false, "strongest_bragg_peak_of_the_cations": 0.343, "barriers_ev": {"electrons": 0.528, "holes": 2.213}, "r2scan_gap_at_one_k_point_ev": 2.764, "largest_force_left_ev_angstrom": 0.079, "structure_from_learned_potential": {"lattice_angstrom": [[9.228, 5.328, 0.0], [-9.228, 5.328, 0.0], [0.0, 0.0, 44.633]], "sites_fractional": [["Si", 0.0008, 0.5025, 0.6146], ["Si", 0.165, 0.8339, 0.614], ["Si", 0.9992, 0.0011, 0.6144], ["Si", 0.1678, 0.338, 0.6136], ["Si", 0.3343, 0.6705, 0.6145], ["Si", 0.3294, 0.1663, 0.6146], ["Si", 0.4994, 0.4987, 0.6158], ["Si", 0.6677, 0.8376, 0.6138], ["Si", 0.502, 0.0036, 0.6127], ["Si", 0.6677, 0.3343, 0.6147], ["Si", 0.8323, 0.6674, 0.6143], ["Si", 0.8382, 0.1717, 0.6145], ["C", 0.1667, 0.6683, 0.6002], ["C", 0.3322, 0.0012, 0.6002], ["C", 0.1653, 0.1685, 0.6002], ["C", 0.3358, 0.5035, 0.6006], ["C", 0.5003, 0.8354, 0.5997], ["C", 0.4992, 0.3324, 0.601], ["C", 0.6657, 0.6675, 0.6008], ["C", 0.8348, 0.0028, 0.6], ["C", 0.6696, 0.1701, 0.6], ["C", 0.8334, 0.5013, 0.6006], ["C", 0.9988, 0.8341, 0.6002], ["C", 0.0019, 0.3378, 0.5998], ["Si", 0.1665, 0.6667, 0.5577], ["Si", 0.3329, 0.0002, 0.5576], ["Si", 0.1663, 0.1669, 0.5577], ["Si", 0.334, 0.5008, 0.5579], ["Si", 0.4999, 0.8334, 0.5575], ["Si", 0.4998, 0.3331, 0.5581], ["Si", 0.6663, 0.6666, 0.558], ["Si", 0.8337, 0.0005, 0.5577], ["Si", 0.6674, 0.1675, 0.5576], ["Si", 0.8333, 0.5001, 0.5578], ["Si", 0.9995, 0.8333, 0.5577], ["Si", 0.0002, 0.3342, 0.5576], ["C", 0.1667, 0.5, 0.5436], ["C", 0.3333, 0.8333, 0.5436], ["C", 0.1667, 1.0, 0.5436], ["C", 0.3333, 0.3333, 0.5436], ["C", 0.5, 0.6667, 0.5436], ["C", 0.5, 0.1667, 0.5436], ["C", 0.6667, 0.5, 0.5436], ["C", 0.8333, 0.8333, 0.5436], ["C", 0.6667, 1.0, 0.5436], ["C", 0.8333, 0.3333, 0.5436], ["C", 0.0, 0.6667, 0.5436], ["C", 0.0, 0.1667, 0.5436], ["Si", 0.1667, 0.5, 0.5012], ["Si", 0.3333, 0.8333, 0.5012], ["Si", 0.1667, 1.0, 0.5012], ["Si", 0.3333, 0.3333, 0.5012], ["Si", 0.5, 0.6667, 0.5012], ["Si", 0.5, 0.1667, 0.5012], ["Si", 0.6667, 0.5, 0.5012], ["Si", 0.8333, 0.8333, 0.5012], ["Si", 0.6667, 1.0, 0.5012], ["Si", 0.8333, 0.3333, 0.5012], ["Si", 0.0, 0.6667, 0.5012], ["Si", 0.0, 0.1667, 0.5012], ["C", 0.1667, 0.6667, 0.487], ["C", 0.3333, 0.0, 0.487], ["C", 0.1667, 0.1667, 0.487], ["C", 0.3333, 0.5, 0.487], ["C", 0.5, 0.8333, 0.487], ["C", 0.5, 0.3333, 0.487], ["C", 0.6667, 0.6667, 0.487], ["C", 0.8333, 0.0, 0.487], ["C", 0.6667, 0.1667, 0.487], ["C", 0.8333, 0.5, 0.487], ["C", 0.0, 0.8333, 0.487], ["C", 0.0, 0.3333, 0.487], ["Si", 0.1667, 0.6667, 0.4447], ["Si", 0.3333, 0.0, 0.4447], ["Si", 0.1667, 0.1667, 0.4447], ["Si", 0.3333, 0.5, 0.4447], ["Si", 0.5, 0.8333, 0.4447], ["Si", 0.5, 0.3333, 0.4447], ["Si", 0.6667, 0.6667, 0.4447], ["Si", 0.8333, 0.0, 0.4447], ["Si", 0.6667, 0.1667, 0.4447], ["Si", 0.8333, 0.5, 0.4447], ["Si", 0.0, 0.8333, 0.4447], ["Si", 0.0, 0.3333, 0.4447], ["C", 1.0, 0.5, 0.4308], ["C", 0.1667, 0.8333, 0.4308], ["C", 0.0, 0.0, 0.4308], ["C", 0.1667, 0.3333, 0.4308], ["C", 0.3333, 0.6667, 0.4308], ["C", 0.3333, 0.1667, 0.4308], ["C", 0.5, 0.5, 0.4308], ["C", 0.6667, 0.8333, 0.4308], ["C", 0.5, 1.0, 0.4308], ["C", 0.6667, 0.3333, 0.4308], ["C", 0.8333, 0.6667, 0.4308], ["C", 0.8333, 0.1667, 0.4308], ["Si", 1.0, 0.5, 0.3883], ["Si", 0.1667, 0.8333, 0.3883], ["Si", 0.0, 0.0, 0.3883], ["Si", 0.1667, 0.3333, 0.3883], ["Si", 0.3333, 0.6667, 0.3883], ["Si", 0.3333, 0.1667, 0.3883], ["Si", 0.5, 0.5, 0.3883], ["Si", 0.6667, 0.8333, 0.3883], ["Si", 0.5, 1.0, 0.3883], ["Si", 0.6667, 0.3333, 0.3883], ["Si", 0.8333, 0.6667, 0.3883], ["Si", 0.8333, 0.1667, 0.3883], ["C", 0.1667, 0.6667, 0.3742], ["C", 0.3333, 0.0, 0.3742], ["C", 0.1667, 0.1667, 0.3742], ["C", 0.3333, 0.5, 0.3742], ["C", 0.5, 0.8333, 0.3742], ["C", 0.5, 0.3333, 0.3742], ["C", 0.6667, 0.6667, 0.3742], ["C", 0.8333, 0.0, 0.3742], ["C", 0.6667, 0.1667, 0.3742], ["C", 0.8333, 0.5, 0.3742], ["C", 0.0, 0.8333, 0.3742], ["C", 0.0, 0.3333, 0.3742], ["H", 0.1667, 0.6667, 0.3502], ["H", 0.3333, 0.0, 0.3502], ["H", 0.1667, 0.1667, 0.3502], ["H", 0.3333, 0.5, 0.3502], ["H", 0.5, 0.8333, 0.3502], ["H", 0.5, 0.3333, 0.3502], ["H", 0.6667, 0.6667, 0.3502], ["H", 0.8333, 0.0, 0.3502], ["H", 0.6667, 0.1667, 0.3502], ["H", 0.8333, 0.5, 0.3502], ["H", 0.0, 0.8333, 0.3502], ["H", 0.0, 0.3333, 0.3502], ["Si", 0.9956, 0.5006, 0.0038], ["Si", 0.1563, 0.8291, 0.0013], ["Si", 0.9968, 0.0024, 0.9977], ["Si", 0.1615, 0.3375, 0.9982], ["Si", 0.3312, 0.6728, 0.0006], ["Si", 0.3358, 0.1709, 0.9984], ["Si", 0.4936, 0.5002, 0.9991], ["Si", 0.6631, 0.8354, 0.9996], ["Si", 0.5002, 0.0023, 0.9988], ["Si", 0.6661, 0.3379, 0.0007], ["Si", 0.8274, 0.666, 0.0021], ["Si", 0.831, 0.1697, 0.002], ["C", 0.1635, 0.6683, 0.0152], ["C", 0.329, 0.9984, 0.0119], ["C", 0.1653, 0.1695, 0.0117], ["C", 0.3285, 0.5024, 0.0135], ["C", 0.499, 0.8372, 0.0144], ["C", 0.4976, 0.3361, 0.0142], ["C", 0.6614, 0.6671, 0.0134], ["C", 0.8318, 0.0009, 0.0136], ["C", 0.6627, 0.1678, 0.0145], ["C", 0.8311, 0.5026, 0.0161], ["C", 0.9952, 0.8363, 0.0141], ["C", 0.9985, 0.3353, 0.015], ["Si", 0.1666, 0.6672, 0.0572], ["Si", 0.3328, 0.9998, 0.0558], ["Si", 0.1665, 0.1674, 0.0554], ["Si", 0.3324, 0.5, 0.056], ["Si", 0.5002, 0.8344, 0.0564], ["Si", 0.4993, 0.3339, 0.0563], ["Si", 0.6652, 0.6664, 0.0563], ["Si", 0.8333, 0.9997, 0.0562], ["Si", 0.6654, 0.1663, 0.0566], ["Si", 0.8326, 0.5002, 0.0576], ["Si", 0.9994, 0.8346, 0.0566], ["Si", 0.0003, 0.3336, 0.057], ["C", 0.1667, 0.5, 0.0704], ["C", 0.3333, 0.8333, 0.0704], ["C", 0.1667, 1.0, 0.0704], ["C", 0.3333, 0.3333, 0.0704], ["C", 0.5, 0.6667, 0.0704], ["C", 0.5, 0.1667, 0.0704], ["C", 0.6667, 0.5, 0.0704], ["C", 0.8333, 0.8333, 0.0704], ["C", 0.6667, 1.0, 0.0704], ["C", 0.8333, 0.3333, 0.0704], ["C", 0.0, 0.6667, 0.0704], ["C", 0.0, 0.1667, 0.0704], ["Si", 0.1667, 0.5, 0.1128], ["Si", 0.3333, 0.8333, 0.1128], ["Si", 0.1667, 1.0, 0.1128], ["Si", 0.3333, 0.3333, 0.1128], ["Si", 0.5, 0.6667, 0.1128], ["Si", 0.5, 0.1667, 0.1128], ["Si", 0.6667, 0.5, 0.1128], ["Si", 0.8333, 0.8333, 0.1128], ["Si", 0.6667, 1.0, 0.1128], ["Si", 0.8333, 0.3333, 0.1128], ["Si", 0.0, 0.6667, 0.1128], ["Si", 0.0, 0.1667, 0.1128], ["C", 0.1667, 0.6667, 0.127], ["C", 0.3333, 0.0, 0.127], ["C", 0.1667, 0.1667, 0.127], ["C", 0.3333, 0.5, 0.127], ["C", 0.5, 0.8333, 0.127], ["C", 0.5, 0.3333, 0.127], ["C", 0.6667, 0.6667, 0.127], ["C", 0.8333, 0.0, 0.127], ["C", 0.6667, 0.1667, 0.127], ["C", 0.8333, 0.5, 0.127], ["C", 0.0, 0.8333, 0.127], ["C", 0.0, 0.3333, 0.127], ["Si", 0.1667, 0.6667, 0.1692], ["Si", 0.3333, 0.0, 0.1692], ["Si", 0.1667, 0.1667, 0.1692], ["Si", 0.3333, 0.5, 0.1692], ["Si", 0.5, 0.8333, 0.1692], ["Si", 0.5, 0.3333, 0.1692], ["Si", 0.6667, 0.6667, 0.1692], ["Si", 0.8333, 0.0, 0.1692], ["Si", 0.6667, 0.1667, 0.1692], ["Si", 0.8333, 0.5, 0.1692], ["Si", 0.0, 0.8333, 0.1692], ["Si", 0.0, 0.3333, 0.1692], ["C", 1.0, 0.5, 0.1832], ["C", 0.1667, 0.8333, 0.1832], ["C", 0.0, 0.0, 0.1832], ["C", 0.1667, 0.3333, 0.1832], ["C", 0.3333, 0.6667, 0.1832], ["C", 0.3333, 0.1667, 0.1832], ["C", 0.5, 0.5, 0.1832], ["C", 0.6667, 0.8333, 0.1832], ["C", 0.5, 1.0, 0.1832], ["C", 0.6667, 0.3333, 0.1832], ["C", 0.8333, 0.6667, 0.1832], ["C", 0.8333, 0.1667, 0.1832], ["Si", 1.0, 0.5, 0.2256], ["Si", 0.1667, 0.8333, 0.2256], ["Si", 0.0, 0.0, 0.2256], ["Si", 0.1667, 0.3333, 0.2256], ["Si", 0.3333, 0.6667, 0.2256], ["Si", 0.3333, 0.1667, 0.2256], ["Si", 0.5, 0.5, 0.2256], ["Si", 0.6667, 0.8333, 0.2256], ["Si", 0.5, 1.0, 0.2256], ["Si", 0.6667, 0.3333, 0.2256], ["Si", 0.8333, 0.6667, 0.2256], ["Si", 0.8333, 0.1667, 0.2256], ["C", 0.1667, 0.6667, 0.2398], ["C", 0.3333, 0.0, 0.2398], ["C", 0.1667, 0.1667, 0.2398], ["C", 0.3333, 0.5, 0.2398], ["C", 0.5, 0.8333, 0.2398], ["C", 0.5, 0.3333, 0.2398], ["C", 0.6667, 0.6667, 0.2398], ["C", 0.8333, 0.0, 0.2398], ["C", 0.6667, 0.1667, 0.2398], ["C", 0.8333, 0.5, 0.2398], ["C", 0.0, 0.8333, 0.2398], ["C", 0.0, 0.3333, 0.2398], ["H", 0.1667, 0.6667, 0.2638], ["H", 0.3333, 0.0, 0.2638], ["H", 0.1667, 0.1667, 0.2638], ["H", 0.3333, 0.5, 0.2638], ["H", 0.5, 0.8333, 0.2638], ["H", 0.5, 0.3333, 0.2638], ["H", 0.6667, 0.6667, 0.2638], ["H", 0.8333, 0.0, 0.2638], ["H", 0.6667, 0.1667, 0.2638], ["H", 0.8333, 0.5, 0.2638], ["H", 0.0, 0.8333, 0.2638], ["H", 0.0, 0.3333, 0.2638], ["Lu", 0.4912, 0.2299, 0.6832], ["O", 0.1402, 0.8555, 0.875], ["O", 0.5048, 0.0062, 0.9612], ["O", 0.2655, 0.7532, 0.8361], ["O", 0.9148, 0.0452, 0.8337], ["O", 0.3562, 0.181, 0.9621], ["O", 0.8312, 0.6657, 0.6517], ["Lu", 0.9818, 0.3244, 0.746], ["Lu", 0.1482, 0.1827, 0.6812], ["Lu", 0.4566, 0.9444, 0.8021], ["Lu", 0.4303, 0.2346, 0.8043], ["O", 0.506, 0.4359, 0.776], ["Si", 0.9798, 0.7114, 0.7913], ["O", 0.4039, 0.5785, 0.8335], ["O", 0.3291, 0.6776, 0.6515], ["O", 0.7156, 0.6962, 0.8555], ["O", 0.0037, 0.9991, 0.6515], ["O", 0.4771, 0.5009, 0.9625], ["O", 0.0343, 0.595, 0.7875], ["Lu", 0.1674, 0.5041, 0.6813], ["Si", 0.1863, 0.8477, 0.8409], ["O", 0.8051, 0.3071, 0.773], ["O", 0.668, 0.8463, 0.6505], ["O", 0.6147, 0.1788, 0.8164], ["Lu", 0.0026, 0.8408, 0.6824], ["O", 0.3211, 0.2119, 0.7129], ["O", 0.9891, 0.51, 0.9662], ["Lu", 0.7856, 0.4107, 0.8159], ["O", 0.5063, 0.0086, 0.6495], ["O", 0.1624, 0.1113, 0.9127], ["O", 0.7409, 0.2237, 0.9146], ["O", 0.6283, 0.9813, 0.7696], ["O", 0.0173, 0.003, 0.7148], ["O", 0.0015, 0.5055, 0.6519], ["O", 0.6788, 0.7501, 0.767], ["O", 0.92, 0.1161, 0.9152], ["O", 0.901, 0.5204, 0.8526], ["Si", 0.9682, 0.6423, 0.951], ["Lu", 0.4929, 0.7488, 0.7436], ["Lu", 0.6944, 0.0178, 0.9325], ["O", 0.8142, 0.6703, 0.7066], ["O", 0.3172, 0.7104, 0.9056], ["Lu", 0.6276, 0.1638, 0.7447], ["O", 0.3329, 0.7499, 0.7752], ["Lu", 0.3214, 0.3749, 0.7442], ["O", 0.6721, 0.3368, 0.6521], ["O", 0.9052, 0.8726, 0.9039], ["O", 0.0327, 0.7952, 0.8235], ["O", 0.8472, 0.177, 0.6506], ["Lu", 0.9062, 0.6824, 0.8762], ["Lu", 0.6802, 0.5548, 0.7448], ["O", 0.6029, 0.9115, 0.8359], ["Lu", 0.6165, 0.6278, 0.8097], ["Lu", 0.2947, 0.0972, 0.8777], ["O", 0.6782, 0.3504, 0.9653], ["Lu", 0.4317, 0.7496, 0.865], ["O", 0.149, 0.3412, 0.9612], ["O", 0.838, 0.179, 0.966], ["O", 0.9615, 0.607, 0.9168], ["O", 0.8065, 0.1478, 0.7203], ["Lu", 0.9475, 0.333, 0.9319], ["O", 0.9923, 0.9958, 0.9606], ["O", 0.317, 0.1624, 0.6517], ["Lu", 0.7796, 0.9112, 0.8671], ["O", 0.1794, 0.8579, 0.711], ["Lu", 0.8273, 0.9661, 0.7418], ["O", 0.6513, 0.8552, 0.7091], ["Si", 0.9949, 0.018, 0.9236], ["O", 0.0045, 0.5076, 0.7154], ["O", 0.8054, 0.6103, 0.7906], ["O", 0.5059, 0.0538, 0.704], ["O", 0.1991, 0.4503, 0.7683], ["O", 0.591, 0.4246, 0.8301], ["Lu", 0.1006, 0.2015, 0.812], ["O", 0.1199, 0.7928, 0.9634], ["O", 0.455, 0.2992, 0.8991], ["O", 0.161, 0.8332, 0.651], ["O", 0.3317, 0.6943, 0.9645], ["O", 0.4143, 0.0274, 0.9039], ["Lu", 0.1549, 0.6919, 0.7427], ["O", 0.3113, 0.6925, 0.7118], ["Lu", 0.6888, 0.0337, 0.6796], ["Lu", 0.4566, 0.4413, 0.8637], ["O", 0.5027, 0.5614, 0.7216], ["O", 0.2892, 0.2485, 0.8429], ["O", 0.5021, 0.4943, 0.6524], ["O", 0.1457, 0.3375, 0.7117], ["O", 0.31, 0.009, 0.8309], ["Lu", 0.336, 0.8577, 0.6797], ["O", 0.6547, 0.8372, 0.9631], ["O", 0.605, 0.8467, 0.9001], ["O", 0.2363, 0.1888, 0.7771], ["O", 0.0536, 0.8238, 0.7646], ["O", 0.1696, 0.3464, 0.6504], ["Lu", 0.835, 0.4897, 0.6836], ["O", 0.0102, 0.3378, 0.8195], ["O", 0.6586, 0.3662, 0.7167], ["O", 0.3799, 0.5006, 0.9022], ["Lu", 0.7867, 0.1188, 0.8067], ["Lu", 0.3024, 0.8531, 0.9319], ["Lu", 0.4725, 0.6713, 0.933], ["O", 0.9452, 0.1317, 0.7734], ["Lu", 0.6314, 0.6724, 0.6804], ["O", 0.4163, 0.0773, 0.7685], ["Lu", 0.2143, 0.0308, 0.744], ["Lu", 0.5522, 0.2201, 0.9297], ["O", 0.839, 0.6597, 0.9653], ["Lu", 0.1911, 0.548, 0.8084], ["Lu", 0.3122, 0.3239, 0.9333]]}, "structure_after_r2scan": {"lattice_angstrom": [[9.228, 5.328, 0.0], [-9.228, 5.328, 0.0], [0.0, 0.0, 44.633]], "sites_fractional": [["Si", 0.0041, 0.5, 0.6145], ["Si", 0.1692, 0.8326, 0.6136], ["Si", 0.0013, 0.9978, 0.6149], ["Si", 0.1679, 0.332, 0.6134], ["Si", 0.3343, 0.6656, 0.6137], ["Si", 0.3341, 0.1657, 0.6142], ["Si", 0.4991, 0.4976, 0.6149], ["Si", 0.668, 0.8327, 0.6138], ["Si", 0.5038, 0.0024, 0.613], ["Si", 0.6691, 0.3336, 0.6143], ["Si", 0.8342, 0.665, 0.614], ["Si", 0.8374, 0.1691, 0.6146], ["C", 0.1682, 0.6663, 0.5998], ["C", 0.335, 0.0001, 0.6], ["C", 0.1672, 0.1647, 0.6002], ["C", 0.3345, 0.4993, 0.6], ["C", 0.5013, 0.8334, 0.6], ["C", 0.5013, 0.3324, 0.6005], ["C", 0.6674, 0.6652, 0.6004], ["C", 0.8358, 0.0002, 0.6007], ["C", 0.67, 0.1684, 0.5999], ["C", 0.8361, 0.4996, 0.6006], ["C", 0.0013, 0.8321, 0.6004], ["C", 0.0025, 0.3341, 0.5999], ["Si", 0.1666, 0.6663, 0.5576], ["Si", 0.3335, 0.0001, 0.5576], ["Si", 0.1665, 0.1661, 0.5578], ["Si", 0.3336, 0.4999, 0.5577], ["Si", 0.5001, 0.8332, 0.5576], ["Si", 0.5001, 0.3331, 0.558], ["Si", 0.6666, 0.6662, 0.5579], ["Si", 0.834, 0.0001, 0.558], ["Si", 0.6673, 0.1671, 0.5577], ["Si", 0.8338, 0.4997, 0.5579], ["Si", 1.0, 0.8331, 0.5578], ["Si", 0.0003, 0.3335, 0.5577], ["C", 0.1667, 0.5, 0.5436], ["C", 0.3333, 0.8333, 0.5436], ["C", 0.1667, 1.0, 0.5436], ["C", 0.3333, 0.3333, 0.5436], ["C", 0.5, 0.6667, 0.5436], ["C", 0.5, 0.1667, 0.5436], ["C", 0.6667, 0.5, 0.5436], ["C", 0.8333, 0.8333, 0.5436], ["C", 0.6667, 1.0, 0.5436], ["C", 0.8333, 0.3333, 0.5436], ["C", 0.0, 0.6667, 0.5436], ["C", 0.0, 0.1667, 0.5436], ["Si", 0.1667, 0.5, 0.5012], ["Si", 0.3333, 0.8333, 0.5012], ["Si", 0.1667, 1.0, 0.5012], ["Si", 0.3333, 0.3333, 0.5012], ["Si", 0.5, 0.6667, 0.5012], ["Si", 0.5, 0.1667, 0.5012], ["Si", 0.6667, 0.5, 0.5012], ["Si", 0.8333, 0.8333, 0.5012], ["Si", 0.6667, 1.0, 0.5012], ["Si", 0.8333, 0.3333, 0.5012], ["Si", 0.0, 0.6667, 0.5012], ["Si", 0.0, 0.1667, 0.5012], ["C", 0.1667, 0.6667, 0.487], ["C", 0.3333, 0.0, 0.487], ["C", 0.1667, 0.1667, 0.487], ["C", 0.3333, 0.5, 0.487], ["C", 0.5, 0.8333, 0.487], ["C", 0.5, 0.3333, 0.487], ["C", 0.6667, 0.6667, 0.487], ["C", 0.8333, 0.0, 0.487], ["C", 0.6667, 0.1667, 0.487], ["C", 0.8333, 0.5, 0.487], ["C", 0.0, 0.8333, 0.487], ["C", 0.0, 0.3333, 0.487], ["Si", 0.1667, 0.6667, 0.4447], ["Si", 0.3333, 0.0, 0.4447], ["Si", 0.1667, 0.1667, 0.4447], ["Si", 0.3333, 0.5, 0.4447], ["Si", 0.5, 0.8333, 0.4447], ["Si", 0.5, 0.3333, 0.4447], ["Si", 0.6667, 0.6667, 0.4447], ["Si", 0.8333, 0.0, 0.4447], ["Si", 0.6667, 0.1667, 0.4447], ["Si", 0.8333, 0.5, 0.4447], ["Si", 0.0, 0.8333, 0.4447], ["Si", 0.0, 0.3333, 0.4447], ["C", 1.0, 0.5, 0.4308], ["C", 0.1667, 0.8333, 0.4308], ["C", 0.0, 0.0, 0.4308], ["C", 0.1667, 0.3333, 0.4308], ["C", 0.3333, 0.6667, 0.4308], ["C", 0.3333, 0.1667, 0.4308], ["C", 0.5, 0.5, 0.4308], ["C", 0.6667, 0.8333, 0.4308], ["C", 0.5, 1.0, 0.4308], ["C", 0.6667, 0.3333, 0.4308], ["C", 0.8333, 0.6667, 0.4308], ["C", 0.8333, 0.1667, 0.4308], ["Si", 1.0, 0.5, 0.3883], ["Si", 0.1667, 0.8333, 0.3883], ["Si", 0.0, 0.0, 0.3883], ["Si", 0.1667, 0.3333, 0.3883], ["Si", 0.3333, 0.6667, 0.3883], ["Si", 0.3333, 0.1667, 0.3883], ["Si", 0.5, 0.5, 0.3883], ["Si", 0.6667, 0.8333, 0.3883], ["Si", 0.5, 1.0, 0.3883], ["Si", 0.6667, 0.3333, 0.3883], ["Si", 0.8333, 0.6667, 0.3883], ["Si", 0.8333, 0.1667, 0.3883], ["C", 0.1667, 0.6667, 0.3742], ["C", 0.3333, 0.0, 0.3742], ["C", 0.1667, 0.1667, 0.3742], ["C", 0.3333, 0.5, 0.3742], ["C", 0.5, 0.8333, 0.3742], ["C", 0.5, 0.3333, 0.3742], ["C", 0.6667, 0.6667, 0.3742], ["C", 0.8333, 0.0, 0.3742], ["C", 0.6667, 0.1667, 0.3742], ["C", 0.8333, 0.5, 0.3742], ["C", 0.0, 0.8333, 0.3742], ["C", 0.0, 0.3333, 0.3742], ["H", 0.1667, 0.6667, 0.3502], ["H", 0.3333, 0.0, 0.3502], ["H", 0.1667, 0.1667, 0.3502], ["H", 0.3333, 0.5, 0.3502], ["H", 0.5, 0.8333, 0.3502], ["H", 0.5, 0.3333, 0.3502], ["H", 0.6667, 0.6667, 0.3502], ["H", 0.8333, 0.0, 0.3502], ["H", 0.6667, 0.1667, 0.3502], ["H", 0.8333, 0.5, 0.3502], ["H", 0.0, 0.8333, 0.3502], ["H", 0.0, 0.3333, 0.3502], ["Si", 0.996, 0.4979, 0.0036], ["Si", 0.16, 0.8289, 0.0012], ["Si", 0.998, 0.9994, 0.9975], ["Si", 0.1629, 0.3348, 0.9975], ["Si", 0.3307, 0.6708, 0.9994], ["Si", 0.3363, 0.1692, 0.9984], ["Si", 0.4947, 0.498, 0.9991], ["Si", 0.6637, 0.8329, 0.9995], ["Si", 0.5023, 0.001, 0.9988], ["Si", 0.6673, 0.3362, 0.0005], ["Si", 0.8289, 0.6642, 0.0017], ["Si", 0.831, 0.166, 0.0017], ["C", 0.1641, 0.6661, 0.0149], ["C", 0.331, 0.998, 0.012], ["C", 0.1657, 0.1673, 0.0115], ["C", 0.3291, 0.5009, 0.0128], ["C", 0.4989, 0.8343, 0.0139], ["C", 0.4986, 0.3344, 0.0141], ["C", 0.6628, 0.6652, 0.0132], ["C", 0.8328, 0.9983, 0.0135], ["C", 0.6648, 0.167, 0.0146], ["C", 0.832, 0.501, 0.016], ["C", 0.9968, 0.8345, 0.0139], ["C", 0.9992, 0.3328, 0.0143], ["Si", 0.1668, 0.6667, 0.057], ["Si", 0.3331, 0.9996, 0.0557], ["Si", 0.1665, 0.167, 0.0552], ["Si", 0.3323, 0.4998, 0.0557], ["Si", 0.5, 0.8337, 0.0561], ["Si", 0.4995, 0.3336, 0.0561], ["Si", 0.6656, 0.666, 0.0561], ["Si", 0.8333, 0.9992, 0.056], ["Si", 0.6658, 0.1662, 0.0564], ["Si", 0.8326, 0.4999, 0.0574], ["Si", 0.9995, 0.8341, 0.0564], ["Si", 0.0005, 0.3332, 0.0567], ["C", 0.1667, 0.5, 0.0704], ["C", 0.3333, 0.8333, 0.0704], ["C", 0.1667, 1.0, 0.0704], ["C", 0.3333, 0.3333, 0.0704], ["C", 0.5, 0.6667, 0.0704], ["C", 0.5, 0.1667, 0.0704], ["C", 0.6667, 0.5, 0.0704], ["C", 0.8333, 0.8333, 0.0704], ["C", 0.6667, 1.0, 0.0704], ["C", 0.8333, 0.3333, 0.0704], ["C", 0.0, 0.6667, 0.0704], ["C", 0.0, 0.1667, 0.0704], ["Si", 0.1667, 0.5, 0.1128], ["Si", 0.3333, 0.8333, 0.1128], ["Si", 0.1667, 1.0, 0.1128], ["Si", 0.3333, 0.3333, 0.1128], ["Si", 0.5, 0.6667, 0.1128], ["Si", 0.5, 0.1667, 0.1128], ["Si", 0.6667, 0.5, 0.1128], ["Si", 0.8333, 0.8333, 0.1128], ["Si", 0.6667, 1.0, 0.1128], ["Si", 0.8333, 0.3333, 0.1128], ["Si", 0.0, 0.6667, 0.1128], ["Si", 0.0, 0.1667, 0.1128], ["C", 0.1667, 0.6667, 0.127], ["C", 0.3333, 0.0, 0.127], ["C", 0.1667, 0.1667, 0.127], ["C", 0.3333, 0.5, 0.127], ["C", 0.5, 0.8333, 0.127], ["C", 0.5, 0.3333, 0.127], ["C", 0.6667, 0.6667, 0.127], ["C", 0.8333, 0.0, 0.127], ["C", 0.6667, 0.1667, 0.127], ["C", 0.8333, 0.5, 0.127], ["C", 0.0, 0.8333, 0.127], ["C", 0.0, 0.3333, 0.127], ["Si", 0.1667, 0.6667, 0.1692], ["Si", 0.3333, 0.0, 0.1692], ["Si", 0.1667, 0.1667, 0.1692], ["Si", 0.3333, 0.5, 0.1692], ["Si", 0.5, 0.8333, 0.1692], ["Si", 0.5, 0.3333, 0.1692], ["Si", 0.6667, 0.6667, 0.1692], ["Si", 0.8333, 0.0, 0.1692], ["Si", 0.6667, 0.1667, 0.1692], ["Si", 0.8333, 0.5, 0.1692], ["Si", 0.0, 0.8333, 0.1692], ["Si", 0.0, 0.3333, 0.1692], ["C", 1.0, 0.5, 0.1832], ["C", 0.1667, 0.8333, 0.1832], ["C", 0.0, 0.0, 0.1832], ["C", 0.1667, 0.3333, 0.1832], ["C", 0.3333, 0.6667, 0.1832], ["C", 0.3333, 0.1667, 0.1832], ["C", 0.5, 0.5, 0.1832], ["C", 0.6667, 0.8333, 0.1832], ["C", 0.5, 1.0, 0.1832], ["C", 0.6667, 0.3333, 0.1832], ["C", 0.8333, 0.6667, 0.1832], ["C", 0.8333, 0.1667, 0.1832], ["Si", 1.0, 0.5, 0.2256], ["Si", 0.1667, 0.8333, 0.2256], ["Si", 0.0, 0.0, 0.2256], ["Si", 0.1667, 0.3333, 0.2256], ["Si", 0.3333, 0.6667, 0.2256], ["Si", 0.3333, 0.1667, 0.2256], ["Si", 0.5, 0.5, 0.2256], ["Si", 0.6667, 0.8333, 0.2256], ["Si", 0.5, 1.0, 0.2256], ["Si", 0.6667, 0.3333, 0.2256], ["Si", 0.8333, 0.6667, 0.2256], ["Si", 0.8333, 0.1667, 0.2256], ["C", 0.1667, 0.6667, 0.2398], ["C", 0.3333, 0.0, 0.2398], ["C", 0.1667, 0.1667, 0.2398], ["C", 0.3333, 0.5, 0.2398], ["C", 0.5, 0.8333, 0.2398], ["C", 0.5, 0.3333, 0.2398], ["C", 0.6667, 0.6667, 0.2398], ["C", 0.8333, 0.0, 0.2398], ["C", 0.6667, 0.1667, 0.2398], ["C", 0.8333, 0.5, 0.2398], ["C", 0.0, 0.8333, 0.2398], ["C", 0.0, 0.3333, 0.2398], ["H", 0.1667, 0.6667, 0.2638], ["H", 0.3333, 0.0, 0.2638], ["H", 0.1667, 0.1667, 0.2638], ["H", 0.3333, 0.5, 0.2638], ["H", 0.5, 0.8333, 0.2638], ["H", 0.5, 0.3333, 0.2638], ["H", 0.6667, 0.6667, 0.2638], ["H", 0.8333, 0.0, 0.2638], ["H", 0.6667, 0.1667, 0.2638], ["H", 0.8333, 0.5, 0.2638], ["H", 0.0, 0.8333, 0.2638], ["H", 0.0, 0.3333, 0.2638], ["Lu", 0.5039, 0.195, 0.6822], ["O", 0.16, 0.8313, 0.8763], ["O", 0.5152, 0.0085, 0.9618], ["O", 0.2875, 0.7289, 0.8366], ["O", 0.9377, 0.0256, 0.8344], ["O", 0.3555, 0.181, 0.9619], ["O", 0.8343, 0.662, 0.6514], ["Lu", 0.9992, 0.2987, 0.7462], ["Lu", 0.1678, 0.1704, 0.6811], ["Lu", 0.4731, 0.9128, 0.8026], ["Lu", 0.4515, 0.208, 0.805], ["O", 0.5263, 0.4075, 0.776], ["Si", 0.0007, 0.687, 0.7922], ["O", 0.4201, 0.5459, 0.8315], ["O", 0.3278, 0.6649, 0.6506], ["O", 0.7251, 0.6737, 0.856], ["O", 0.009, 0.9918, 0.6521], ["O", 0.4789, 0.4963, 0.9623], ["O", 0.0566, 0.5721, 0.7877], ["Lu", 0.178, 0.4876, 0.681], ["Si", 0.2099, 0.8242, 0.8423], ["O", 0.8237, 0.2882, 0.7717], ["O", 0.6666, 0.8314, 0.6506], ["O", 0.6348, 0.1498, 0.8151], ["Lu", 0.0133, 0.8252, 0.682], ["O", 0.3392, 0.1859, 0.7128], ["O", 0.9879, 0.5043, 0.9656], ["Lu", 0.8148, 0.3823, 0.8171], ["O", 0.509, 0.0092, 0.6501], ["O", 0.1648, 0.1108, 0.9116], ["O", 0.7407, 0.2169, 0.9147], ["O", 0.6447, 0.9518, 0.7691], ["O", 0.0373, 0.9863, 0.7148], ["O", 0.0118, 0.5011, 0.6517], ["O", 0.6994, 0.7229, 0.7666], ["O", 0.913, 0.0959, 0.9139], ["O", 0.9188, 0.5003, 0.8549], ["Si", 0.9747, 0.6427, 0.9519], ["Lu", 0.514, 0.7272, 0.7431], ["Lu", 0.6888, 0.0075, 0.9321], ["O", 0.8333, 0.645, 0.7067], ["O", 0.3191, 0.6796, 0.9026], ["Lu", 0.6433, 0.1372, 0.7454], ["O", 0.3494, 0.715, 0.7751], ["Lu", 0.3423, 0.3484, 0.7445], ["O", 0.6734, 0.337, 0.6516], ["O", 0.9248, 0.8627, 0.9033], ["O", 0.0547, 0.7694, 0.8248], ["O", 0.84, 0.1738, 0.6509], ["Lu", 0.9197, 0.6679, 0.8747], ["Lu", 0.6994, 0.5275, 0.7447], ["O", 0.6206, 0.8807, 0.8348], ["Lu", 0.6357, 0.6011, 0.809], ["Lu", 0.2964, 0.0804, 0.8784], ["O", 0.679, 0.3474, 0.9649], ["Lu", 0.4498, 0.7081, 0.8655], ["O", 0.1527, 0.3357, 0.96], ["O", 0.8384, 0.1682, 0.9655], ["O", 0.9963, 0.6289, 0.9173], ["O", 0.8273, 0.1233, 0.7204], ["Lu", 0.9475, 0.3198, 0.9323], ["O", 0.9965, 0.9904, 0.9602], ["O", 0.3319, 0.1633, 0.6513], ["Lu", 0.7935, 0.8955, 0.8678], ["O", 0.1895, 0.8323, 0.7106], ["Lu", 0.8475, 0.9403, 0.7419], ["O", 0.6746, 0.8335, 0.7089], ["Si", 0.999, 0.0096, 0.9235], ["O", 0.0201, 0.4848, 0.7156], ["O", 0.8268, 0.5848, 0.7914], ["O", 0.5229, 0.0216, 0.705], ["O", 0.2097, 0.399, 0.7724], ["O", 0.6168, 0.3985, 0.8301], ["Lu", 0.1221, 0.1876, 0.8109], ["O", 0.1254, 0.7919, 0.9637], ["O", 0.4559, 0.2779, 0.8998], ["O", 0.1741, 0.8326, 0.6507], ["O", 0.3278, 0.687, 0.9629], ["O", 0.4103, 0.0046, 0.9054], ["Lu", 0.1715, 0.6698, 0.7422], ["O", 0.3301, 0.6726, 0.7114], ["Lu", 0.7022, 0.0135, 0.6802], ["Lu", 0.4864, 0.4215, 0.8635], ["O", 0.5221, 0.5377, 0.7219], ["O", 0.3117, 0.229, 0.842], ["O", 0.4976, 0.4963, 0.6513], ["O", 0.1713, 0.3265, 0.712], ["O", 0.3301, 0.9854, 0.8321], ["Lu", 0.3453, 0.8375, 0.6792], ["O", 0.6567, 0.8318, 0.9628], ["O", 0.6154, 0.8343, 0.8999], ["O", 0.2555, 0.1605, 0.7774], ["O", 0.072, 0.8005, 0.7654], ["O", 0.1683, 0.3285, 0.6502], ["Lu", 0.845, 0.4672, 0.6839], ["O", 0.0138, 0.314, 0.8197], ["O", 0.6713, 0.3345, 0.716], ["O", 0.4209, 0.5079, 0.8995], ["Lu", 0.8024, 0.0861, 0.807], ["Lu", 0.2603, 0.8069, 0.923], ["Lu", 0.4786, 0.6666, 0.9341], ["O", 0.9616, 0.1054, 0.7737], ["Lu", 0.6467, 0.6544, 0.6796], ["O", 0.4313, 0.045, 0.7687], ["Lu", 0.2323, 0.0063, 0.7443], ["Lu", 0.5456, 0.1976, 0.9326], ["O", 0.8413, 0.6559, 0.9645], ["Lu", 0.2106, 0.5223, 0.8087], ["Lu", 0.3214, 0.3222, 0.9324]]}, "definitions": "The barrier for holes is the channel's valence edge less the insulator's, and that for electrons is the insulator's conduction edge less the channel's. By our own rule, the glass's valence edge passes over one filled level for every 20 anions, which in oxides usually puts it 0.2 to 0.7 eV under the highest, and with nitrogen can put it further. Its conduction edge passes over up to as many empty levels that are spread over fewer than ten atoms.", "run_times": ["r²SCAN and HSE06 on the channel's crystal (8 atoms): 8 s on 16 vCPUs (Intel Xeon).", "melt, quench and vibrations of the glass with PET-MAD, 6 runs (102 atoms): 2,100 to 2,197 s each on 4 vCPUs (AMD EPYC).", "r²SCAN relaxation of the glass in the DFT code, 6 runs (102 atoms): 210 to 1,377 s each on 16 vCPUs (AMD EPYC, Intel Xeon).", "levels of the glass in the DFT code, once with HSE06 and twice with dielectric-dependent PBE0, 6 runs (102 atoms): 785 to 1,165 s each on 16 vCPUs (AMD EPYC, Intel Xeon).", "melt and quench of the insulator on the channel with PET-MAD, 10 runs (277 atoms): 814 to 1,359 s each on 16 vCPUs (AMD EPYC, Intel Xeon).", "r²SCAN relaxation of the stack in the DFT code, 10 runs (373 atoms): 285 to 1,320 s each on 16 vCPUs (Intel Xeon)."]}